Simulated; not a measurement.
{"formula": "Cu8Zn3Si", "space_group": "P1", "property": "relaxed structure and formation energy", "method": {"name": "r²SCAN", "program": "dft", "known_error": "On alloys and other crystals with few anions or none in our tests, it missed measured formation enthalpies by 0.05 eV per atom and volumes by 1.5% on average. Its competing phases and elements may have used any of our builds. Put on one zero, their energies agreed within 0.13 meV per atom in nine of ten, but about one magnetic run in fifty ended in another state."}, "notes": ["A learned potential took the relaxation's first steps, and DFT finished it. No distortion of lower symmetry was looked for, except any that an order of spins or orbitals brings, so the crystal may be unstable against one.", "The hull is built from a list of measured and predicted phases of these elements, in the same method. Most of those were relaxed by a learned potential and then loosely by DFT, which in a few left the potential's cell as it was.", "In our tests the cohesive energies of 22 transition metals missed by 0.4 eV per atom on average, and a compound carries its elements' errors in proportion.", "The states at the Fermi level are averaged over about 0.1 eV.", "A label such as Cu1 counts that element's sites, in the structure's order.", "The formation energy is relative to fcc Cu, hcp Zn and diamond Si.", "Our list of phases has no other structure of this formula, so none was compared."], "structure": {"cell": {"a": 4.425, "b": 5.102, "c": 6.854, "alpha": 78.88, "beta": 78.31, "gamma": 73.7}, "sites": [["Cu", "1a", 0, 0, 0], ["Cu", "1a", 0.0065, 0.1636, 0.3393], ["Cu", "1a", 0.0175, 0.8327, 0.6656], ["Cu", "1a", 0.5006, 0.4981, 0.4985], ["Cu", "1a", 0.508, 0.3234, 0.1744], ["Cu", "1a", 0.5107, 0.6639, 0.83], ["Cu", "1a", 0.5131, 0.1612, 0.8302], ["Cu", "1a", 0.9872, 0.6714, 0.3352], ["Zn", "1a", 0.0058, 0.3356, 0.6679], ["Zn", "1a", 0.0164, 0.4945, 0.0051], ["Zn", "1a", 0.4903, 0.8303, 0.1622], ["Si", "1a", 0.5207, 0.9923, 0.5058]], "relaxed_in": "r²SCAN", "before_relaxation": {"source": "a calculated one from the Alexandria database", "space_group": "P1", "cell": {"a": 4.497, "b": 5.221, "c": 6.92, "alpha": 78.86, "beta": 77.16, "gamma": 73.3}, "sites": [["Cu", "1a", 0, 0, 0], ["Cu", "1a", 0.0019, 0.1637, 0.3388], ["Cu", "1a", 0.0188, 0.8334, 0.6647], ["Cu", "1a", 0.5009, 0.4985, 0.4987], ["Cu", "1a", 0.5045, 0.3237, 0.1747], ["Cu", "1a", 0.5101, 0.6657, 0.83], ["Cu", "1a", 0.5138, 0.1616, 0.83], ["Cu", "1a", 0.9894, 0.6703, 0.3359], ["Zn", "1a", 0.0051, 0.336, 0.6662], ["Zn", "1a", 0.0153, 0.4946, 0.0046], ["Zn", "1a", 0.4897, 0.8313, 0.1634], ["Si", "1a", 0.5224, 0.9917, 0.5069]]}}, "values": {"formation_energy_eV_per_atom": -0.065, "energy_above_hull_meV_per_atom": 27, "cohesive_energy_eV_per_atom": 3.42, "band_gap_eV": 0.0, "states_at_fermi_level_per_eV_per_atom": 0.26, "unenhanced_sommerfeld_coefficient_mJ_per_K2_per_mol_of_atoms": 0.61, "density_g_per_cm3": 8.45, "volume_Å3_per_atom": 11.99, "magnetic_order": "none", "dimensions_of_bonding": 3, "is_polar": true, "nearest_neighbours_Å": {"Cu–Si": 2.48, "Cu–Zn": 2.5, "Cu–Cu": 2.52}, "neighbours": {"Cu1": "5 Zn at 2.50 to 2.60 Å and 7 Cu at 2.52 to 2.63 Å [cuboctahedron]", "Cu2 and Cu3": "2 Si at 2.51 to 2.61 Å, 7 Cu at 2.52 to 2.63 Å and 3 Zn at 2.55 to 2.62 Å [cuboctahedron]", "Cu4": "7 Cu at 2.53 to 2.59 Å, 3 Zn (1 at 2.54 and 2 at 2.58 Å) and 2 Si at 2.55 and 2.56 Å [cuboctahedron]", "Cu5, Cu6, Cu7 and Cu8": "4 Zn at 2.53 to 2.61 Å, 7 Cu at 2.52 to 2.67 Å and 1 Si at 2.48 to 2.56 Å [cuboctahedron]", "Zn1 and Zn3": "10 Cu at 2.50 to 2.60 Å, 1 Zn at 2.61 to 2.64 Å and 1 Si at 2.64 to 2.68 Å [cuboctahedron]", "Zn2": "10 Cu at 2.53 to 2.62 Å and 2 Zn at 2.61 and 2.64 Å [cuboctahedron]", "Si": "10 Cu at 2.48 to 2.61 Å and 2 Zn at 2.64 and 2.68 Å [cuboctahedron]"}, "lowest_mixture_of_other_formulas": [{"formula": "Cu4Si", "space_group": "P2_13", "share_of_atoms": 0.417, "formation_energy_eV_per_atom": -0.081, "structure_is_from": "our own calculations"}, {"formula": "Cu3Zn", "space_group": "Pm-3m", "share_of_atoms": 0.298, "formation_energy_eV_per_atom": -0.076, "structure_is_by_analogy": true}, {"formula": "Cu5Zn8", "space_group": "I-43m", "share_of_atoms": 0.285, "formation_energy_eV_per_atom": -0.126, "structure_is_from": "the Materials Project"}], "energy_above_that_mixture_meV_per_atom": 27}, "notes_on_the_results": {"notes": ["The relaxed crystal is itself among the listed phases, one from Alexandria.", "No lower state came from starting with parallel spins."]}, "run_times": {"relaxation_and_ground_state": ["The learned potential PET-MAD, first guess at the structure, which DFT may not use (12 atoms): 11 s on 4 vCPUs (Intel Xeon).", "r²SCAN single point (12 atoms, 60 k-points, spin-polarised): 35 s on 4 vCPUs (AMD EPYC).", "r²SCAN single point, 4 runs (12 atoms): from 15 s (240 k-points, light settings) to 23 s (660 k-points) on 16 vCPUs (AMD EPYC), summing to 78 s.", "r²SCAN relaxation, 2 runs (12 atoms, 5 steps): 35 s (315 k-points) and 54 s (660 k-points) on 16 vCPUs (AMD EPYC).", "r²SCAN single point with band energies (12 atoms, 315 k-points, bands at 754 k-points): 62 s on 16 vCPUs (AMD EPYC).", "Together these used 64 vCPU-minutes."]}}